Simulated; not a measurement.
{"material": "amorphous SiO₂/largely crystalline HfO₂ with an oxide layer of 75% Ho and 25% Ce", "family": "dipole layers between amorphous silica and largely crystalline hafnia", "design": {"dopant": "Ho", "codopant": "Ce", "share": 25}, "added_cations_1e14_per_cm2": {"Ce": 1.81, "Ho": 5.44}, "method": "Learned potentials made this structure. NEP89 quenched the two films, and PET-MAD relaxed them, and then, with every mass set to 25 u, melted the middle of the stack at 5000 K, held it at 3200 K for 4.5 ps, cooled it to 1400 K in 9 ps and then to 100 K, and relaxed it. r²SCAN in our DFT code at 500 eV (PAW, Γ point, dipole correction) then relaxed it for up to 12 steps, towards 0.12 eV/Å. Atoms tagged 0 stayed where the potentials put them, and those tagged 2 moved as one body. The undoped stacks' and crystalline oxides' values were calculated beforehand in our DFT code, with the same PAW files. A threshold shift is the vacuum step of a blank, which is the same stack with a layer of HfO₂, less this stack's. The learned potential is poor for open 4f shells, so it melted Y in place of Ho, and only the DFT relaxation tells the two apart. There Ho is trivalent, with its 4f electrons held in the core, so their levels are left out of the gap.", "check_against_measurements": "This method missed its check: for six elements, differences between mean shifts were 0.32 V off, where 0.25 was allowed and predicting no change gives 0.44. That supports a large change's direction, and not its size. The other quantities are unchecked. No measured shift was compared for Ce. No measured shift was compared for Ho.", "limits": "There is no silicon channel, gate metal or fixed charge, and the layer was put at the interface by hand. The potentials have no explicit long-range electrostatics. PET-MAD's energies favour large dipoles more than r²SCAN's do, so it probably exaggerates differences between layers. The slab's free faces can set its gap. The melt's height is fixed by an assumed volume for each oxide, which the added thickness mostly repeats.", "note": "This is one small glass. Its step scatters from glass to glass by 0.6 to 1.2 V, depending on the layer, so only the mean of many is a prediction. A state's shares are as our DFT code divides it among the atoms, and another division would give other shares.", "caution": "Some of these results are doubtful; see the notes after them.", "zero_of_the_shifts": "The blank only adds HfO₂ to HfO₂, which should shift nothing, yet its vacuum step lies 0.26 ± 0.05 V from that of the stack with no layer, for an unknown cause. So the zero of these shifts is unsure by about that much, and those from the blank were mostly more negative than the measured ones.", "threshold_shift_of_all_cells_V": {"mean": -0.411, "standard_error": 0.067, "cells": 126, "mean_from_the_stack_with_no_layer": -0.133}, "r2SCAN": {"vacuum_step_hafnia_less_silica_eV": 0.073, "slab_gap_eV": 1.362, "highest_filled_state_shares": {"O": 0.95, "Si": 0.0, "Hf": 0.05, "Ho": 0.0, "Ce": 0.01}, "lowest_empty_state_shares": {"O": 0.04, "Si": 0.0, "Hf": 0.0, "Ho": 0.0, "Ce": 0.96}, "threshold_shift_V": -0.62, "largest_force_left_eV_per_angstrom": 0.1, "dopants": {"Ce": {"effective_coordination_number": 5.86, "oxygen_bond_angstrom": 2.315, "share_of_its_oxygens_on_Si": 0.14, "share_of_its_oxygens_on_Hf": 0.86}, "Ho": {"effective_coordination_number": 4.85, "oxygen_bond_angstrom": 2.233, "share_of_its_oxygens_on_Si": 0.36, "share_of_its_oxygens_on_Hf": 0.73}}, "Si_O_Si_bridges": 41, "oxygens_on_one_Si": 14, "O_O_bonds": 0}, "structure_from_the_learned_potentials": {"cell_angstrom": [10.5, 10.5, 29.0], "elements": "O O Si Si O O O O O Si O O O Si Si Si O O Si O Si O O Si O Si O Si O O O O O O O Si Si O Si O Si Si Si O O O Si Si O Si O O O O Si O O Si O O O O O O Si O O O O O Si O Hf O O O O Hf Hf Hf O O O O O Hf O Hf O Hf O O O O Hf Hf O O Hf O O O Hf Hf Hf O O O O Hf O O Hf O O Hf Hf O O O O O O O O Hf O Hf O O O O Hf O O O Hf Hf O Hf O O Hf O O O O Ho O Ho Ho Ho O Ce Ce O O O Ho O Ho O O O O", "tags": "010111000101001111101011001110110110000000100001010000011011101101010011221212221111212121112222121211121222112221121122122111121112122122211212111111111111111111111", "positions_angstrom": [[4.548, 9.423, 6.239], [9.816, 3.477, 9.324], [1.286, 8.733, 8.848], [0.562, 2.511, 9.722], [5.152, 3.466, 12.785], [3.631, 1.662, 10.802], [8.358, 1.677, 8.409], [8.595, 7.397, 7.703], [8.01, 4.345, 7.515], [3.901, 6.411, 10.168], [7.079, 8.586, 5.75], [0.279, 1.393, 10.882], [4.397, 6.359, 8.626], [4.321, 5.8, 7.13], [4.16, 7.595, 12.876], [3.144, 1.542, 12.343], [8.952, 8.754, 9.936], [5.602, 3.421, 10.103], [8.333, 6.012, 11.598], [0.946, 1.65, 8.392], [9.361, 7.388, 9.123], [2.76, 8.645, 8.161], [5.872, 1.062, 9.61], [6.91, 5.505, 16.289], [8.089, 6.135, 5.523], [7.242, 4.876, 6.17], [7.652, 10.102, 11.885], [4.652, 2.158, 9.648], [2.603, 8.167, 13.166], [6.336, 0.711, 5.267], [4.45, 7.522, 11.219], [3.904, 4.921, 10.906], [6.229, 2.314, 7.307], [5.02, 8.757, 13.653], [4.816, 0.219, 15.855], [0.662, 1.818, 6.781], [0.393, 9.435, 6.174], [3.767, 2.085, 8.241], [6.037, 2.273, 5.709], [2.039, 2.406, 6.205], [8.977, 3.139, 7.978], [6.831, 1.205, 8.307], [0.839, 10.454, 11.395], [0.237, 0.528, 5.875], [6.647, 10.227, 7.686], [4.456, 2.57, 5.568], [3.451, 2.866, 6.824], [8.727, 9.04, 11.53], [1.895, 8.942, 5.732], [2.248, 4.892, 10.952], [9.952, 2.892, 6.696], [6.951, 3.549, 5.198], [3.434, 4.455, 7.106], [9.718, 8.455, 5.58], [8.378, 7.651, 6.115], [1.764, 5.191, 12.44], [1.67, 3.6, 10.192], [3.227, 8.516, 6.587], [8.512, 7.555, 12.212], [2.254, 6.364, 10.192], [10.244, 9.473, 12.123], [3.613, 6.975, 6.259], [7.473, 2.919, 12.032], [4.315, 6.149, 13.524], [6.135, 9.835, 6.189], [8.873, 6.149, 10.06], [0.512, 7.299, 9.025], [9.322, 5.257, 12.626], [0.296, 9.447, 7.787], [5.799, 5.492, 6.564], [6.186, 3.861, 11.603], [1.465, 9.577, 10.199], [1.436, 0.073, 22.273], [5.271, 8.827, 21.794], [1.966, 5.109, 15.053], [0.068, 0.077, 23.746], [1.447, 7.0, 20.201], [9.273, 1.823, 23.373], [1.435, 7.073, 22.272], [9.273, 8.821, 23.375], [0.167, 1.908, 17.48], [9.298, 7.621, 19.835], [6.882, 0.022, 20.16], [3.403, 8.556, 15.939], [5.316, 7.076, 23.752], [9.25, 7.778, 16.317], [8.128, 0.073, 23.801], [5.615, 5.34, 19.594], [2.548, 1.823, 21.989], [2.286, 5.259, 19.576], [5.244, 2.038, 18.472], [3.928, 0.052, 19.907], [0.069, 7.076, 23.746], [8.128, 3.574, 23.8], [4.02, 8.822, 23.377], [6.685, 7.073, 22.278], [3.921, 6.574, 19.346], [0.021, 5.329, 21.788], [3.242, 9.864, 14.384], [7.796, 1.823, 21.989], [5.985, 6.736, 15.756], [5.109, 9.158, 18.044], [7.169, 1.86, 19.338], [1.436, 3.573, 22.272], [4.338, 8.587, 19.775], [8.127, 7.072, 23.802], [5.316, 0.075, 23.75], [7.797, 5.324, 21.988], [1.767, 5.061, 17.72], [3.696, 2.018, 19.746], [7.799, 8.822, 21.99], [5.317, 3.575, 23.752], [4.02, 5.323, 23.378], [2.154, 0.381, 15.716], [1.534, 3.296, 20.089], [4.021, 1.822, 23.378], [7.876, 8.794, 19.436], [0.28, 7.406, 14.997], [0.021, 8.828, 21.789], [5.27, 5.328, 21.794], [6.339, 7.301, 20.096], [0.068, 3.574, 23.744], [2.875, 3.574, 23.8], [7.518, 1.6, 17.381], [2.673, 1.637, 18.073], [0.189, 1.722, 19.49], [6.597, 3.649, 20.201], [6.685, 0.072, 22.278], [7.606, 8.174, 17.571], [7.425, 1.665, 14.622], [6.384, 5.116, 17.773], [2.876, 0.073, 23.8], [3.433, 4.385, 13.849], [0.021, 1.828, 21.787], [2.549, 8.824, 21.986], [1.189, 0.081, 20.197], [9.272, 5.323, 23.374], [6.684, 3.574, 22.278], [5.269, 1.828, 21.794], [3.315, 10.281, 17.424], [2.513, 8.831, 18.554], [2.875, 7.073, 23.799], [0.462, 8.718, 19.492], [2.548, 5.324, 21.987], [10.139, 2.707, 15.045], [8.463, 9.398, 15.466], [6.767, 4.171, 15.367], [5.721, 2.333, 16.248], [0.277, 7.944, 17.547], [8.486, 3.641, 14.037], [6.484, 1.086, 12.812], [1.957, 6.889, 16.443], [3.977, 4.09, 19.701], [6.02, 8.786, 16.019], [1.578, 3.003, 16.242], [4.283, 0.82, 13.239], [3.764, 3.227, 15.501], [2.467, 2.82, 12.959], [9.097, 0.976, 16.117], [9.435, 10.133, 18.952], [0.586, 6.913, 13.032], [8.481, 5.921, 16.07], [8.981, 2.537, 19.609], [2.016, 0.296, 12.476], [6.824, 5.392, 11.565]]}, "structure_after_r2SCAN": {"cell_angstrom": [10.5, 10.5, 29.0], "elements": "O O Si Si O O O O O Si O O O Si Si Si O O Si O Si O O Si O Si O Si O O O O O O O Si Si O Si O Si Si Si O O O Si Si O Si O O O O Si O O Si O O O O O O Si O O O O O Si O Hf O O O O Hf Hf Hf O O O O O Hf O Hf O Hf O O O O Hf Hf O O Hf O O O Hf Hf Hf O O O O Hf O O Hf O O Hf Hf O O O O O O O O Hf O Hf O O O O Hf O O O Hf Hf O Hf O O Hf O O O O Ho O Ho Ho Ho O Ce Ce O O O Ho O Ho O O O O", "tags": "010111000101001111101011001110110110000000100001010000011011101101010011221212221111212121112222121211121222112221121122122111121112122122211212111111111111111111111", "positions_angstrom": [[4.548, 9.423, 6.239], [9.807, 3.468, 9.327], [1.286, 8.733, 8.848], [0.546, 2.494, 9.725], [5.173, 3.324, 12.648], [3.638, 1.653, 10.779], [8.358, 1.677, 8.409], [8.595, 7.397, 7.703], [8.01, 4.345, 7.515], [3.89, 6.357, 10.152], [7.079, 8.586, 5.75], [0.269, 1.368, 10.873], [4.397, 6.359, 8.626], [4.321, 5.8, 7.13], [4.179, 7.469, 12.798], [3.187, 1.475, 12.327], [8.967, 8.736, 9.93], [5.654, 3.419, 10.019], [8.358, 5.961, 11.573], [0.946, 1.65, 8.392], [9.362, 7.374, 9.121], [2.76, 8.645, 8.161], [5.876, 1.052, 9.613], [6.811, 5.234, 16.067], [8.089, 6.135, 5.523], [7.242, 4.876, 6.17], [7.636, 10.041, 11.846], [4.661, 2.162, 9.639], [2.625, 8.055, 13.019], [6.336, 0.711, 5.267], [4.509, 7.452, 11.156], [3.895, 4.836, 10.809], [6.229, 2.314, 7.307], [5.053, 8.6, 13.584], [4.779, -0.028, 15.748], [0.662, 1.818, 6.781], [0.393, 9.435, 6.174], [3.767, 2.085, 8.241], [6.037, 2.273, 5.709], [2.039, 2.406, 6.205], [8.977, 3.139, 7.978], [6.831, 1.205, 8.307], [0.842, 10.437, 11.389], [0.237, 0.528, 5.875], [6.647, 10.227, 7.686], [4.456, 2.57, 5.568], [3.451, 2.866, 6.824], [8.739, 8.997, 11.525], [1.895, 8.942, 5.732], [2.254, 4.833, 10.952], [9.952, 2.892, 6.696], [6.951, 3.549, 5.198], [3.434, 4.455, 7.106], [9.718, 8.455, 5.58], [8.378, 7.651, 6.115], [1.776, 5.088, 12.442], [1.666, 3.566, 10.167], [3.227, 8.516, 6.587], [8.565, 7.503, 12.192], [2.236, 6.347, 10.253], [10.25, 9.454, 12.109], [3.613, 6.975, 6.259], [7.535, 2.904, 11.95], [4.323, 6.005, 13.385], [6.135, 9.835, 6.189], [8.878, 6.121, 10.03], [0.512, 7.299, 9.025], [9.356, 5.187, 12.564], [0.296, 9.447, 7.787], [5.799, 5.492, 6.564], [6.235, 3.822, 11.535], [1.474, 9.575, 10.189], [1.317, -0.312, 22.035], [5.152, 8.442, 21.556], [2.082, 4.926, 15.058], [-0.052, -0.308, 23.508], [1.369, 6.644, 19.963], [9.154, 1.438, 23.136], [1.316, 6.688, 22.034], [9.154, 8.437, 23.138], [0.073, 1.576, 17.262], [9.175, 7.245, 19.634], [6.77, -0.362, 19.93], [3.364, 8.344, 15.773], [5.197, 6.691, 23.514], [9.207, 7.455, 16.046], [8.009, -0.312, 23.564], [5.522, 4.95, 19.359], [2.429, 1.438, 21.752], [2.171, 4.877, 19.383], [5.163, 1.655, 18.261], [3.813, -0.352, 19.55], [-0.051, 6.691, 23.509], [8.008, 3.189, 23.562], [3.901, 8.437, 23.139], [6.565, 6.688, 22.04], [3.814, 6.179, 19.014], [-0.099, 4.944, 21.551], [3.248, 9.727, 14.293], [7.677, 1.439, 21.752], [5.885, 6.477, 15.591], [5.087, 8.748, 17.858], [7.106, 1.469, 19.127], [1.316, 3.188, 22.035], [4.25, 8.152, 19.547], [8.008, 6.688, 23.565], [5.197, -0.31, 23.513], [7.678, 4.939, 21.751], [1.584, 4.713, 17.557], [3.629, 1.667, 19.587], [7.679, 8.438, 21.752], [5.197, 3.19, 23.514], [3.901, 4.938, 23.14], [2.121, 0.181, 15.594], [1.419, 2.937, 19.883], [3.902, 1.437, 23.141], [7.766, 8.41, 19.201], [0.344, 7.166, 14.843], [-0.098, 8.443, 21.552], [5.151, 4.943, 21.557], [6.209, 6.917, 19.855], [-0.052, 3.19, 23.507], [2.756, 3.189, 23.562], [7.455, 1.188, 17.169], [2.543, 1.341, 17.958], [0.101, 1.344, 19.265], [6.486, 3.259, 19.958], [6.566, -0.313, 22.041], [7.589, 7.78, 17.314], [7.45, 1.515, 14.463], [6.383, 4.803, 17.57], [2.757, -0.312, 23.563], [3.494, 4.244, 13.862], [-0.099, 1.443, 21.55], [2.43, 8.439, 21.748], [1.108, -0.304, 19.961], [9.153, 4.938, 23.137], [6.565, 3.189, 22.04], [5.15, 1.444, 21.556], [3.304, 9.996, 17.334], [2.424, 8.418, 18.259], [2.756, 6.688, 23.562], [0.335, 8.348, 19.296], [2.429, 4.939, 21.75], [10.131, 2.553, 14.9], [8.447, 9.129, 15.281], [6.607, 3.908, 15.156], [5.69, 2.043, 16.096], [0.134, 7.577, 17.367], [8.505, 3.596, 14.0], [6.493, 1.09, 12.66], [1.942, 6.713, 16.425], [3.876, 3.716, 19.468], [6.013, 8.548, 15.836], [1.537, 2.772, 16.133], [4.338, 0.721, 13.175], [3.769, 2.963, 15.439], [2.481, 2.723, 12.97], [9.048, 0.741, 15.864], [9.322, 9.763, 18.778], [0.637, 6.857, 12.865], [8.387, 5.592, 15.68], [8.899, 2.185, 19.365], [2.04, 0.24, 12.445], [6.838, 5.366, 11.544]]}, "notes_on_the_results": {"known_limit": "Where our DFT code holds a lanthanide's 4f shell in the core, it uses pslibrary's PAW files with an added f projector. That projector was set by agreement with VASP, so a repeat in VASP isn't wholly independent. "}, "run_times": ["melt and quench of 2 cells with the learned potential PET-MAD, 64 runs (165 atoms): 2,097 to 5,542 s each on 4 vCPUs (AMD EPYC, Intel Xeon).", "r²SCAN relaxation in our DFT code, 128 runs (165 atoms): 341 to 6,477 s each on 16 vCPUs (AMD EPYC, Intel Xeon).", "HSE06 single point in our DFT code, 4 runs (165 atoms): 601 to 777 s each on 16 vCPUs (AMD EPYC)."]}